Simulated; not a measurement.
{"series": "Guests put into the same voids of amorphous Zr₄₁Si₁₁N₄₈, in which only the guest changes", "guest": "Ge", "host": "amorphous Zr₄₁Si₁₁N₄₈", "what": "One extra Ge atom, put in turn into each cell's roomiest void and the roomiest that lies 4.5 Å or more from that, and the lowest way that was found out of the place in which it comes to rest. That can be the site of a host atom, which it has pushed away. These are single hops, often uphill or with neighbours moving too, and not a path across the film.", "method": "Plane-wave PAW DFT in our DFT code, in neutral cells at the host's own lattice, with a Gaussian smearing of 0.1 eV and no vibrational terms. r²SCAN relaxed the atoms to about 0.025 eV/Å, and ran climbing-image elastic bands to 0.06, at the one k-point (¼, ¼, ¼) and without the program's default test that a top has only one unstable direction. Its energies are single points with a search for lower electronic states, on a shifted 2×2×2 mesh, with a smooth cutoff centred on 510 eV, and are extrapolated to no smearing. PBEsol and RPBE have the same structures, scaled to the host's volume in that functional, with no relaxation or search of their own, so a very low barrier can come out negative. They start from r²SCAN's state, or for a foreign guest from V to Ni afresh, with a moment on it.", "search": "The learned potential PET-MAD-S 1.6 let the guest fall, up to six times, to any lower state that it found within 2 Å or behind a barrier under 0.3 eV. It then pulled it in up to 16 directions until it rested in a well 2 Å or more away, and relaxed up to six of those paths. r²SCAN ran up to four of the lowest. From r²SCAN's start, another learned potential then made bands to up to 32 points around the guest, and r²SCAN ran up to three of the lowest. Where r²SCAN met a lower start, both searches proposed again from there, for up to six rounds in all. r²SCAN's lowest band from the last start that moves the guest 1.8 Å or more is given, with any that ends in a well preferred. In 1 of the voids a like guest's result pointed to a much lower path or site, so its path, or its whole structure with this guest in its place, was tried too, with more rounds from any lower start. ", "definitions": "The solution energy is the cell's with the guest, less the host's and that of an atom of the guest's element. Where the host relaxed to a lower state once the guest was taken out, that state is the reference (host_settled_by_eV). The barrier is the path's top over its start, and the top over the element is the sum of those two. Any settling of the glass along the path counts in its top and end. Where the guest's resting place includes the chief moves of a still lower state, which the same cell reached once a guest was taken out in another run, that one is the reference (host_settled_in_another_run_by_eV). An element's reference is its crystal, relaxed in each functional: diamond-type Ge. A rate is (kT/h) exp(−barrier/kT), with that prefactor assumed, for a guest that is already at the start. It ignores the hop back, and so is no rate of diffusion. Neighbours lie within 0.45 Å of the sum of the two covalent radii. Charges and volumes are Bader's, and are null where the program warned of unstable basins at or beside the guest, and for Be, whose charges proved erratic. Moments are Hirshfeld's, and in a host that is otherwise no magnet a small one on the cell alone may be an artefact. atoms_near lists those within 3.6 Å of the guest, by their x, y and z from it in Å. band is at the one k-point, and gives each image's distance of the guest from its start in Å, and its energy in eV. Of the other bands, an unfinished one was usually stopped as too high, so its top is no saddle, and one to no well ends under 0.05 eV below its top. band's_warnings are the program's own codes. estimated_change_at_a_relaxed_volume_eV comes from the pressures and the bulk modulus, and isn't included in any value.", "lab_check": "This missed its check. It rests on three loose measurements of Cu's activation energy, with a mark of 25% on average. The last probably includes the energy of solution, and our mean top over the element is 58% under it. We found no value that we could use for amorphous Ta–N, Ta–Si–N, Ti–Si–N, W–N or a carbide. In 32 scored cases in metallic glasses the same barrier was on average 53% off, and too low in all. So these single hops' barriers and rates shouldn't be taken for those of long-range diffusion. No solution energy was checked.", "known_errors": "Sites differ, so in nitrides and carbides a case's mean solution energy has a standard error of about 0.24 eV (34% of its typical size), and its mean barrier one of 0.23 eV (18%). In other hosts those are 0.16 eV (26%) and 0.18 eV (16%). A missed path leaves a barrier too high, and a missed site leaves a solution energy too high and usually its barrier too low. A settling of the glass that no run exposed counts as binding, and leaves a solution energy too low. The later rounds of the search lowered the first round's top by over 0.1 eV in 161 of 791 voids. In 5% of hops the motion across the top is chiefly the host's, so the barrier of the guest's own step may differ. In 15 cases, a search twice as hard from another seed moved 90 solution energies by a mean of 0.24 eV (31% of their mean size): 22 down and 14 up by over 0.1 eV, and at worst by 2.0. It moved 88 barriers by a mean of 0.29 eV (22% of their mean size): 22 down and 24 up by over 0.1 eV, and at worst by 2.5. It moved those 15 cases' mean barriers by a mean of 0.16 eV (12% of their mean size). Going from the one k-point to the mesh moved 1309 barriers of voids and vacancies by a mean of 0.05 eV (5% of their mean size), and a 3×3×3 mesh then moved 16 voids' barriers by a mean of 0.02 eV (1% of their mean size). VASP's r²SCAN, on the same structures, differed from 23 barriers by a mean of 0.005 eV (0.5% of their mean size). The test of a top's order left 13 voids' barriers unchanged, 12 of them in metallic glasses. Three more, in trial cells of nitrides, gave no comparison, as the repeat found a lower start. No larger cell was tried.", "the_host": {"cells": "3 periodic cells with no surface, chosen from four or five for a low energy and no strong Bragg peak, though so small a cell can be partly ordered or demixed. Learned potentials quenched them from the melt (NEP89, under 1 GPa, at about 100 and 500 K/ps; PET-MAD-S 1.6 at about 200 K/ps), with springs to keep hot anions from pairing. The learned PET-MAD-S 1.6 annealed each briefly and kept whichever of 430 or more local disturbances, swaps of unlike atoms among them, lowered it, and r²SCAN relaxed it to about zero stress. Such a glass can still settle further, and a deposited film can be more porous, less pure or crystalline.", "atoms_in_a_cell": {"N": 54, "Si": 12, "Zr": 46}, "in_r²SCAN_without_spin": {"density_g_cm3": 5.44, "one_cell's_rough_bulk_modulus_GPa": 140, "states_at_the_Fermi_level_per_eV_and_atom": 0.15}}, "over_the_voids": {"solution_energy_eV": {"count": 6, "mean": {"r²SCAN": 0.28, "PBEsol": -0.01, "RPBE": 0.43}, "r²SCAN's_range": [-0.35, 0.91], "r²SCAN's_standard_error": 0.19, "methods'_agreement_beyond_0.05_eV": {"on_each_member's_sign": {"agree": 3, "disagree": 3}, "on_each_pair's_order": {"agree": 10, "disagree": 3, "too_close_to_tell": 2}}}, "barrier_eV": {"count": 6, "mean": {"r²SCAN": 0.99, "PBEsol": 1.04, "RPBE": 0.89}, "r²SCAN's_range": [0.82, 1.21], "r²SCAN's_standard_error": 0.08, "methods'_agreement_beyond_0.05_eV": {"on_each_member's_sign": {"agree": 6, "disagree": 0}, "on_each_pair's_order": {"agree": 9, "disagree": 4, "too_close_to_tell": 2}}}, "top_over_the_element_eV": {"count": 6, "mean": {"r²SCAN": 1.27, "PBEsol": 1.02, "RPBE": 1.33}, "r²SCAN's_range": [0.84, 1.72], "r²SCAN's_standard_error": 0.14, "methods'_agreement_beyond_0.05_eV": {"on_each_member's_sign": {"agree": 6, "disagree": 0}, "on_each_pair's_order": {"agree": 12, "disagree": 3}}}}, "voids": [{"cell": 1, "took_the_site_of_a_host_atom": "Si", "solution_energy_eV": {"r²SCAN": 0.75, "PBEsol": 0.38, "RPBE": 0.9}, "barrier_eV": {"r²SCAN": 0.84, "PBEsol": 0.72, "RPBE": 0.76}, "top_over_the_element_eV": {"r²SCAN": 1.59, "PBEsol": 1.1, "RPBE": 1.66}, "end_over_start_eV": {"r²SCAN": 0.64, "PBEsol": 0.52, "RPBE": 0.52}, "log10_of_the_hop's_rate_per_s": {"100 °C": {"r²SCAN": 1.6, "PBEsol": 3.2, "RPBE": 2.7, "spread": 1.6}, "400 °C": {"r²SCAN": 6.9, "PBEsol": 7.8, "RPBE": 7.5, "spread": 0.9}}, "in_r²SCAN": {"start's_distance_from_the_void_Å": 3.4, "at_the_start": {"neighbours": {"Si": {"count": 2, "shortest_Å": 2.53, "mean_Å": 2.54}, "Zr": {"count": 7, "shortest_Å": 2.65, "mean_Å": 2.93}}, "charge_e": -1.3, "volume_Å³": 23.9, "moment_μB": 0.0, "atoms_near": "Si 2.30 0.06 -1.05; Si 1.59 1.87 0.70; Zr -1.15 2.39 0.13; Zr -2.44 -0.66 -1.03; Zr 2.09 -1.18 1.53; Zr -0.69 -2.73 0.62; Zr 0.54 -1.24 -2.62; N -1.02 -2.48 -1.52; Zr 0.76 1.70 -2.49; N -2.57 -1.58 1.00; Zr -2.69 0.32 1.96; N -1.29 2.06 2.34; N -2.50 1.65 -1.55"}, "host_atoms_displaced_over_1_Å_at_the_start": {"Si": 1}, "rise_in_the_cell's_pressure_on_insertion_GPa": 0.56, "estimated_change_at_a_relaxed_volume_eV": {"solution_energy": -0.01, "barrier": 0.0}, "at_the_top": {"neighbours": {"Si": {"count": 2, "shortest_Å": 2.43, "mean_Å": 2.46}, "Zr": {"count": 5, "shortest_Å": 2.69, "mean_Å": 2.94}}, "charge_e": -0.79, "volume_Å³": 23.0, "moment_μB": 0.0, "atoms_near": "Si 1.22 -0.49 -2.04; N -1.33 1.92 0.87; Si 1.55 1.74 -0.90; Zr 2.13 -1.62 0.22; Zr -1.08 2.09 -1.38; Zr -2.73 0.12 0.50; Zr -0.66 -2.90 -0.83; N -2.56 -1.79 -0.49; N 0.77 -3.12 0.95; Zr -0.92 1.42 2.95; N -2.34 -0.15 2.57; Zr 2.86 1.31 1.56; N 1.17 2.17 2.57; Zr -2.39 -0.87 -2.54"}, "moving_most_across_the_top": "Si, 2.4 Å from the guest", "at_the_end": {"neighbours": {"N": {"count": 1, "shortest_Å": 2.05, "mean_Å": 2.05}, "Si": {"count": 2, "shortest_Å": 2.47, "mean_Å": 2.49}, "Zr": {"count": 6, "shortest_Å": 2.69, "mean_Å": 2.96}}, "charge_e": -0.3, "volume_Å³": 20.5, "moment_μB": 0.0}, "jump_Å": 2.04, "neighbours_left_behind": 4, "other_atoms_that_moved_over_1_Å": ["Si 1.9"], "band": [[0.0, 0.0], [0.5, 0.47], [1.1, 0.83], [1.5, 0.91], [1.7, 0.82], [1.9, 0.79], [2.0, 0.71]], "other_bands'_tops_eV": ["1.71 (unfinished)", "1.76 (unfinished)", "3.04 (unfinished)", "3.12 (unfinished)", "1.33 (unfinished)"], "moved_with_spin": false, "rise_in_the_cell's_pressure_from_start_to_top_GPa": -0.14}}, {"cell": 1, "solution_energy_eV": {"r²SCAN": 0.91, "PBEsol": 0.53, "RPBE": 1.12}, "barrier_eV": {"r²SCAN": 0.82, "PBEsol": 0.92, "RPBE": 0.63}, "top_over_the_element_eV": {"r²SCAN": 1.72, "PBEsol": 1.45, "RPBE": 1.74}, "end_over_start_eV": {"r²SCAN": 0.52, "PBEsol": 0.76, "RPBE": 0.41}, "log10_of_the_hop's_rate_per_s": {"100 °C": {"r²SCAN": 1.9, "PBEsol": 0.5, "RPBE": 4.4, "spread": 3.9}, "400 °C": {"r²SCAN": 7.0, "PBEsol": 6.3, "RPBE": 8.5, "spread": 2.2}}, "in_r²SCAN": {"start's_distance_from_the_void_Å": 0.5, "at_the_start": {"neighbours": {"N": {"count": 1, "shortest_Å": 2.08, "mean_Å": 2.08}, "Si": {"count": 1, "shortest_Å": 2.73, "mean_Å": 2.73}, "Zr": {"count": 5, "shortest_Å": 2.69, "mean_Å": 2.79}}, "charge_e": -0.68, "volume_Å³": 21.0, "moment_μB": 0.0, "atoms_near": "N -1.57 -1.22 -0.59; Zr -1.80 0.68 -1.88; Si -0.53 -1.91 -1.87; Zr 0.29 0.76 2.62; Zr 2.05 -1.75 0.52; Zr -2.57 0.05 1.08; Zr 1.38 0.73 -2.54; N 1.35 2.24 1.46; N 2.08 -0.40 2.16; N -0.30 -0.62 -3.00; N -2.21 2.20 -0.05; N 0.60 -2.92 -1.01; N 2.88 1.36 -1.03; N -0.17 2.49 -2.42; Zr 1.44 3.16 -0.62; Zr 3.18 1.11 1.07; N -1.86 1.07 2.87; Si -0.92 -2.21 2.68"}, "host_atoms_displaced_over_1_Å_at_the_start": {}, "rise_in_the_cell's_pressure_on_insertion_GPa": 0.26, "estimated_change_at_a_relaxed_volume_eV": {"solution_energy": 0.0, "barrier": -0.05}, "at_the_top": {"neighbours": {"N": {"count": 1, "shortest_Å": 2.35, "mean_Å": 2.35}, "Si": {"count": 1, "shortest_Å": 2.23, "mean_Å": 2.23}, "Zr": {"count": 5, "shortest_Å": 2.61, "mean_Å": 2.87}}, "charge_e": -0.97, "volume_Å³": 24.3, "moment_μB": 0.0, "atoms_near": "Si -1.25 -1.38 1.23; N 2.04 1.12 0.27; Zr 2.17 -0.44 -1.38; Zr 0.33 2.48 0.86; N -1.73 0.08 -2.29; Zr -1.14 -2.28 -1.40; Zr -2.56 1.33 -0.65; N 0.67 -1.49 -2.73; N -1.87 2.36 1.15; Zr 1.30 -2.76 1.10; Si -0.55 -0.54 -3.49"}, "moving_most_across_the_top": "the guest", "at_the_end": {"neighbours": {"N": {"count": 1, "shortest_Å": 2.33, "mean_Å": 2.33}, "Si": {"count": 1, "shortest_Å": 2.24, "mean_Å": 2.24}, "Zr": {"count": 5, "shortest_Å": 2.64, "mean_Å": 2.93}}, "charge_e": -1.04, "volume_Å³": 25.5, "moment_μB": 0.0}, "jump_Å": 2.89, "neighbours_left_behind": 5, "other_atoms_that_moved_over_1_Å": [], "band": [[0.0, 0.0], [0.4, 0.22], [1.0, 0.31], [1.4, 0.4], [1.8, 0.6], [2.2, 0.81], [2.7, 0.6], [2.9, 0.53]], "other_bands'_tops_eV": ["1.15", "0.79 (to no well)", "1.38 (unfinished)", "1.57 (unfinished)"], "moved_with_spin": false, "rise_in_the_cell's_pressure_from_start_to_top_GPa": 0.94}}, {"cell": 2, "took_the_site_of_a_host_atom": "Si", "solution_energy_eV": {"r²SCAN": 0.12, "PBEsol": -0.3, "RPBE": 0.28}, "barrier_eV": {"r²SCAN": 0.82, "PBEsol": 0.82, "RPBE": 0.73}, "top_over_the_element_eV": {"r²SCAN": 0.93, "PBEsol": 0.52, "RPBE": 1.01}, "end_over_start_eV": {"r²SCAN": 0.65, "PBEsol": 0.7, "RPBE": 0.58}, "log10_of_the_hop's_rate_per_s": {"100 °C": {"r²SCAN": 1.9, "PBEsol": 1.9, "RPBE": 3.0, "spread": 1.1}, "400 °C": {"r²SCAN": 7.0, "PBEsol": 7.0, "RPBE": 7.7, "spread": 0.7}}, "in_r²SCAN": {"start's_distance_from_the_void_Å": 2.4, "at_the_start": {"neighbours": {"Si": {"count": 2, "shortest_Å": 2.58, "mean_Å": 2.6}, "Zr": {"count": 5, "shortest_Å": 2.65, "mean_Å": 2.94}}, "charge_e": -1.06, "volume_Å³": 26.3, "moment_μB": 0.0, "cell's_moment_μB": 0.5, "atoms_near": "Si 0.55 -0.83 2.38; Si 2.51 0.58 -0.40; Zr 0.46 1.77 -1.91; Zr 1.77 -2.13 0.00; Zr 1.26 2.37 1.39; Zr -1.22 -2.79 0.61; N -2.61 -1.67 -0.51; N 0.38 0.80 3.03; Zr -2.43 -0.31 -2.02; N -0.85 -1.91 2.68"}, "host_atoms_displaced_over_1_Å_at_the_start": {"Si": 1, "Zr": 1}, "rise_in_the_cell's_pressure_on_insertion_GPa": 0.85, "estimated_change_at_a_relaxed_volume_eV": {"solution_energy": -0.02, "barrier": -0.02}, "at_the_top": {"neighbours": {"Si": {"count": 1, "shortest_Å": 2.52, "mean_Å": 2.52}, "Zr": {"count": 5, "shortest_Å": 2.79, "mean_Å": 3.02}}, "charge_e": -0.99, "volume_Å³": 26.5, "moment_μB": 0.0, "cell's_moment_μB": 0.6, "atoms_near": "Si 0.61 2.38 -0.54; Zr 1.64 0.30 -2.24; Zr 2.51 1.08 0.97; N -2.60 -0.33 -1.37; Zr -2.65 1.42 -0.04; N 1.68 -0.64 2.48; Si 1.50 -2.16 1.64; Zr -0.57 -0.10 3.08; N -1.99 -1.42 2.17; Zr -1.35 -1.72 -2.45; N -1.42 -3.09 -0.94"}, "moving_most_across_the_top": "the guest", "at_the_end": {"neighbours": {"Si": {"count": 1, "shortest_Å": 2.38, "mean_Å": 2.38}, "Zr": {"count": 5, "shortest_Å": 2.71, "mean_Å": 2.98}}, "charge_e": -1.09, "volume_Å³": 27.3, "moment_μB": 0.0, "cell's_moment_μB": 0.1}, "jump_Å": 2.13, "neighbours_left_behind": 4, "other_atoms_that_moved_over_1_Å": [], "band": [[0.0, 0.0], [0.4, 0.19], [0.9, 0.51], [1.5, 0.66], [1.9, 0.75], [2.1, 0.68], [2.1, 0.61]], "other_bands'_tops_eV": ["0.80", "1.73 (unfinished)", "1.77 (unfinished)"], "moved_with_spin": false, "rise_in_the_cell's_pressure_from_start_to_top_GPa": 0.25}}, {"cell": 2, "took_the_site_of_a_host_atom": "Si", "solution_energy_eV": {"r²SCAN": 0.12, "PBEsol": -0.13, "RPBE": 0.25}, "barrier_eV": {"r²SCAN": 1.07, "PBEsol": 1.43, "RPBE": 1.11}, "top_over_the_element_eV": {"r²SCAN": 1.2, "PBEsol": 1.3, "RPBE": 1.36}, "end_over_start_eV": {"r²SCAN": 0.6, "PBEsol": 0.75, "RPBE": 0.53}, "log10_of_the_hop's_rate_per_s": {"100 °C": {"r²SCAN": -1.6, "PBEsol": -6.4, "RPBE": -2.1, "spread": 4.8}, "400 °C": {"r²SCAN": 5.1, "PBEsol": 2.4, "RPBE": 4.9, "spread": 2.7}}, "host_settled_in_another_run_by_eV": {"r²SCAN": 0.36}, "in_r²SCAN": {"start's_distance_from_the_void_Å": 2.4, "at_the_start": {"neighbours": {"Zr": {"count": 6, "shortest_Å": 2.63, "mean_Å": 2.84}}, "charge_e": -1.53, "volume_Å³": 30.5, "moment_μB": 0.0, "cell's_moment_μB": 0.4, "atoms_near": "Zr -1.01 2.43 -0.06; Zr 0.66 -1.54 2.08; Zr 2.40 -0.92 -1.19; Zr -0.28 -2.74 -0.75; N -1.91 -1.60 -1.55; Zr 2.11 1.33 1.61; N 2.94 0.87 -0.18; Zr -3.04 -0.44 -0.15; N 0.81 2.92 1.05; N -2.68 1.67 -1.32; N -1.23 -2.86 1.49; N 1.12 -2.13 -2.54"}, "host_atoms_displaced_over_1_Å_at_the_start": {"N": 1, "Si": 3, "Zr": 1}, "rise_in_the_cell's_pressure_on_insertion_GPa": 0.94, "estimated_change_at_a_relaxed_volume_eV": {"solution_energy": 0.01, "barrier": -0.03}, "at_the_top": {"neighbours": {"Si": {"count": 1, "shortest_Å": 2.66, "mean_Å": 2.66}, "Zr": {"count": 5, "shortest_Å": 2.58, "mean_Å": 2.83}}, "charge_e": -1.48, "volume_Å³": 28.9, "moment_μB": 0.0, "atoms_near": "Zr 1.30 -1.79 1.34; Zr -0.33 2.29 -1.23; Si -1.38 -2.01 1.07; Zr -2.38 -0.56 -1.35; Zr 2.81 1.08 0.42; Zr -2.42 1.35 1.48; N 1.56 2.72 -0.13; N -0.59 -3.23 0.10; N -1.73 2.87 0.05; N -1.09 -1.74 -2.70; Zr 0.47 -2.91 -1.77; N -0.59 -2.21 2.61; N -1.85 1.47 -2.56; N 2.96 -0.65 1.75"}, "moving_most_across_the_top": "the guest", "at_the_end": {"neighbours": {"Zr": {"count": 7, "shortest_Å": 2.66, "mean_Å": 2.9}}, "charge_e": -1.46, "volume_Å³": 26.7, "moment_μB": 0.0}, "jump_Å": 2.72, "neighbours_left_behind": 3, "other_atoms_that_moved_over_1_Å": ["N 1.4"], "band": [[0.0, 0.0], [0.0, -0.02], [0.1, 0.28], [0.1, 0.34], [0.1, 0.49], [0.1, 0.4], [0.6, 0.78], [1.4, 1.07], [2.0, 0.94], [2.6, 0.67], [2.7, 0.55]], "band's_warnings": ["neb_end_point"], "other_bands'_tops_eV": ["1.09", "2.64 (unfinished)", "2.74 (unfinished)", "2.85 (unfinished)", "2.85 (unfinished)", "2.95 (unfinished)"], "moved_with_spin": false, "rise_in_the_cell's_pressure_from_start_to_top_GPa": 0.67}}, {"cell": 3, "took_the_site_of_a_host_atom": "Si", "solution_energy_eV": {"r²SCAN": 0.13, "PBEsol": -0.36, "RPBE": 0.31}, "barrier_eV": {"r²SCAN": 1.21, "PBEsol": 1.32, "RPBE": 1.19}, "top_over_the_element_eV": {"r²SCAN": 1.33, "PBEsol": 0.96, "RPBE": 1.5}, "end_over_start_eV": {"r²SCAN": 0.94, "PBEsol": 1.15, "RPBE": 0.94}, "log10_of_the_hop's_rate_per_s": {"100 °C": {"r²SCAN": -3.4, "PBEsol": -4.9, "RPBE": -3.2, "spread": 1.7}, "400 °C": {"r²SCAN": 4.1, "PBEsol": 3.3, "RPBE": 4.2, "spread": 0.9}}, "host_settled_in_another_run_by_eV": {"r²SCAN": 0.12}, "in_r²SCAN": {"start's_distance_from_the_void_Å": 3.4, "at_the_start": {"neighbours": {"N": {"count": 1, "shortest_Å": 2.0, "mean_Å": 2.0}, "Si": {"count": 1, "shortest_Å": 2.68, "mean_Å": 2.68}, "Zr": {"count": 5, "shortest_Å": 2.71, "mean_Å": 2.91}}, "charge_e": -0.67, "volume_Å³": 24.5, "moment_μB": 0.0, "cell's_moment_μB": 0.4, "atoms_near": "N -1.56 -0.55 -1.12; Si 1.42 0.52 -2.21; Zr 2.52 -0.99 0.12; Si -2.81 0.04 -0.10; Zr -0.74 1.08 2.50; Zr 0.86 2.81 -0.27; Zr -0.84 -2.58 -1.28; Zr -1.24 1.48 -2.36; N -2.78 -0.06 1.63; N 0.37 2.68 1.81; N 2.88 -0.18 2.00"}, "host_atoms_displaced_over_1_Å_at_the_start": {"N": 3, "Si": 1}, "rise_in_the_cell's_pressure_on_insertion_GPa": 0.52, "estimated_change_at_a_relaxed_volume_eV": {"solution_energy": -0.02, "barrier": -0.01}, "at_the_top": {"neighbours": {"Zr": {"count": 5, "shortest_Å": 2.64, "mean_Å": 2.95}}, "charge_e": -0.83, "volume_Å³": 26.7, "moment_μB": 0.0, "atoms_near": "N 0.90 -1.25 2.00; Zr -0.44 2.24 1.32; Zr 0.71 -2.56 0.32; N -2.60 1.12 0.05; Zr 2.70 0.11 -1.21; N -1.28 0.54 -2.70; Zr -0.57 -1.45 -2.71; Si -2.50 1.13 -1.69; N 2.49 -1.94 -0.89; Zr 2.35 0.12 2.35; N 3.23 0.93 0.60; Si -3.38 -0.31 0.66; N 1.29 1.96 2.55; Zr -1.18 -1.25 3.03; N -0.56 -3.22 -1.39; N -1.13 -2.98 1.58"}, "moving_most_across_the_top": "the guest", "at_the_end": {"neighbours": {"N": {"count": 1, "shortest_Å": 2.15, "mean_Å": 2.15}, "Zr": {"count": 5, "shortest_Å": 2.6, "mean_Å": 3.01}}, "charge_e": -0.74, "volume_Å³": 25.8, "moment_μB": 0.0}, "jump_Å": 2.21, "neighbours_left_behind": 4, "other_atoms_that_moved_over_1_Å": [], "band": [[0.0, 0.0], [0.8, 0.62], [0.8, 0.6], [0.9, 0.42], [1.9, 1.22], [2.2, 1.2], [2.2, 1.09], [2.2, 1.01]], "other_bands'_tops_eV": ["1.22", "1.44 (unfinished)", "1.67 (unfinished)", "1.68 (unfinished)", "1.91 (unfinished)"], "moved_with_spin": false, "rise_in_the_cell's_pressure_from_start_to_top_GPa": 0.22}}, {"cell": 3, "took_the_site_of_a_host_atom": "Si", "solution_energy_eV": {"r²SCAN": -0.35, "PBEsol": -0.21, "RPBE": -0.25}, "barrier_eV": {"r²SCAN": 1.19, "PBEsol": 1.02, "RPBE": 0.95}, "top_over_the_element_eV": {"r²SCAN": 0.84, "PBEsol": 0.8, "RPBE": 0.69}, "end_over_start_eV": {"r²SCAN": 1.09, "PBEsol": 0.72, "RPBE": 0.87}, "log10_of_the_hop's_rate_per_s": {"100 °C": {"r²SCAN": -3.2, "PBEsol": -0.9, "RPBE": 0.1, "spread": 3.3}, "400 °C": {"r²SCAN": 4.2, "PBEsol": 5.5, "RPBE": 6.1, "spread": 1.9}}, "in_r²SCAN": {"start's_distance_from_the_void_Å": 2.2, "at_the_start": {"neighbours": {"Si": {"count": 1, "shortest_Å": 2.41, "mean_Å": 2.41}, "Zr": {"count": 6, "shortest_Å": 2.67, "mean_Å": 2.98}}, "charge_e": -1.21, "volume_Å³": 27.9, "moment_μB": 0.0, "atoms_near": "Si -1.57 -0.31 1.80; Zr -2.37 0.21 -1.20; Zr 2.65 0.81 -0.13; Zr -1.47 2.38 0.96; Zr -1.51 -2.70 0.14; Zr 0.62 0.80 2.97; N -0.13 -2.81 -1.56; Zr 1.95 -2.33 -1.12; N 2.36 1.31 1.82; N 2.68 -0.35 -1.95; Si 0.94 -2.96 1.44"}, "host_atoms_displaced_over_1_Å_at_the_start": {"N": 1, "Si": 1}, "rise_in_the_cell's_pressure_on_insertion_GPa": 1.94, "estimated_change_at_a_relaxed_volume_eV": {"solution_energy": -0.13, "barrier": -0.14}, "at_the_top": {"neighbours": {"Si": {"count": 3, "shortest_Å": 2.34, "mean_Å": 2.42}, "Zr": {"count": 4, "shortest_Å": 2.72, "mean_Å": 2.82}}, "charge_e": -0.95, "volume_Å³": 22.0, "moment_μB": 0.0, "atoms_near": "Si -0.10 -2.32 0.31; Si -2.16 1.13 0.05; Si -0.14 -0.92 2.30; Zr 1.24 2.01 -1.35; Zr -0.29 2.03 1.85; Zr 1.08 -1.22 -2.25; Zr -2.41 -1.50 -1.00; N 1.46 2.57 0.58; N -1.05 -1.43 -2.69"}, "moving_most_across_the_top": "Zr, 2.7 Å from the guest", "at_the_end": {"neighbours": {"N": {"count": 1, "shortest_Å": 2.09, "mean_Å": 2.09}, "Si": {"count": 2, "shortest_Å": 2.43, "mean_Å": 2.45}, "Zr": {"count": 5, "shortest_Å": 2.77, "mean_Å": 2.98}}, "charge_e": -0.21, "volume_Å³": 18.4, "moment_μB": 0.0}, "jump_Å": 2.89, "neighbours_left_behind": 4, "other_atoms_that_moved_over_1_Å": ["Zr 1.2"], "band": [[0.0, 0.0], [0.2, 0.13], [0.9, 0.76], [1.3, 0.87], [1.7, 0.73], [1.8, 0.83], [1.9, 1.21], [2.1, 0.82], [2.4, 0.94], [2.9, 1.09]], "band's_warnings": ["neb_end_point"], "other_bands'_tops_eV": ["1.93", "2.27", "1.43 (to no well)", "1.86 (to no well)", "2.35 (unfinished)"], "moved_with_spin": false, "rise_in_the_cell's_pressure_from_start_to_top_GPa": 0.83}}], "run_times": ["a search for paths on the learned potential PET-MAD-S 1.6 (113 atoms): 4,038 s on 16 vCPUs (Intel Xeon).", "r²SCAN relaxations and elastic bands in our DFT code, for a guest in a void, 17 runs (113 atoms): 25 to 116 s each on one H100.", "searches for saddles and their ends with a learned potential, and not DFT, 8 runs (113 atoms): 18 to 73 s each on one shared H100.", "searches for lower electronic states, and single points in r²SCAN, PBEsol and RPBE, in our DFT code, 6 runs (113 atoms): 78 to 134 s each on one H100.", "a search for paths on the learned potential PET-MAD-S 1.6, 2 runs (113 atoms): 1,320 to 2,183 s each on 4 vCPUs (AMD EPYC).", "r²SCAN relaxation of an element's crystal in our DFT code (2 atoms): 7 s on 8 vCPUs (AMD EPYC).", "PBEsol relaxation of an element's crystal in our DFT code (2 atoms): 6 s on 8 vCPUs (AMD EPYC).", "RPBE relaxation of an element's crystal in our DFT code (2 atoms): 7 s on 8 vCPUs (AMD EPYC).", "searches for lower electronic states, and single points in r²SCAN, PBEsol and RPBE, in our DFT code, 3 runs (112 atoms): 25 to 44 s each on one H200."]}